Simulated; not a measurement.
{"formula": "Sc6P3SeS2", "space_group": "C2/m", "property": "optical response and colour of a metal", "method": {"name": "r²SCAN", "program": "dft", "known_error": "In our tests on 21 metals, its reflectance near 633 nm missed the measured one by 4 percentage points in the median, but by 19 to 28 in copper, TiN and AuAl₂, and in an earlier test by 38 in VN."}, "notes": ["The spectrum is that of independent particles, without local fields or spin–orbit coupling. The free electrons' damping isn't calculated, but taken as 0.1 eV. The transitions between bands are smeared by 0.1 eV, and their lifetimes, which would smooth peaks and dips, are left out.", "A reflectance is a flat surface's at normal incidence, and the colour is that of its mirror reflection in daylight. They and ε are means over polarisations. The film is free-standing and has that mean ε, and the sunlight is AM1.5G. The sphere is far smaller than the wavelength, and a value for a range is a mean over photon energy.", "The lowest plasmon is taken as the first energy at which ε₁ rises through zero with an ε₂ under 2, or under 5 if that zero is sharp. The strongest peak of energy loss can lie far higher."], "structure": {"cell": {"a": 16.409, "b": 3.743, "c": 7.543, "beta": 103.8}, "sites": [["Sc", "4i", 0.1646, 0, 0.089], ["Sc", "4i", 0.1726, 0, 0.5788], ["Sc", "4i", 0.4981, 0, 0.7649], ["P", "2a", 0, 0, 0], ["P", "4i", 0.3343, 0, 0.6676], ["Se", "2c", 0, 0, 0.5], ["S", "4i", 0.3327, 0, 0.1663]], "relaxed_in": "r²SCAN", "starting_structure": "a calculated one from the Alexandria database"}, "values": {"unscreened_plasma_energy_of_free_electrons_eV": 4.45, "least_unscreened_plasma_energy_over_polarisations_eV": 3.85, "polarisation_of_plasmon_and_onset": "in the direction in which the crystal conducts best", "lowest_plasmon_eV": 1.56, "interband_onset_eV": null, "width_of_clear_window_above_plasmon_eV": 0.0, "reflectance_percent": {"450 nm": 31, "550 nm": 26, "633 nm": 22, "650 nm": 21}, "permittivity_at_633_nm": {"ε1": 4.9, "ε2": 4.2}, "interband_ε2": {"0.5 eV": 3.4, "0.75 eV": 2.9, "1 eV": 6.3, "1.25 eV": 3.0, "1.5 eV": 2.2, "2 eV": 4.1, "3 eV": 7.9, "5 eV": 8.0}, "colour_CIELAB": {"L*": 58, "a*": -2, "b*": -8, "C*": 8}, "sunlight_absorbed_by_an_opaque_piece_percent": 56, "daylight_through_a_10_nm_film_percent": 58, "width_of_hyperbolic_range_eV": 0.0, "absorption_of_a_small_sphere_in_water_um2_per_um3": {"400 to 700 nm": 12, "700 to 1350 nm": 19}, "mean_interband_ε2_from_800_to_2500_nm": 3.7}, "ground_state": {"method": "r²SCAN", "program": "dft", "energy_above_hull_meV_per_atom": 9, "magnetic_order": "none"}, "notes_on_the_results": {"notes": ["The free electrons' plasma energy is 4.45 eV (4.8 at 35° from a, 4.7 along b and 3.8 at 21° from c). The plasmon is given for light polarised in the direction in which the crystal conducts best. With the transitions between bands, the lowest plasmon lies at 1.56 eV, where that polarisation's ε₁ rises through zero and ε₂, with the free electrons' part, is 2.0.", "Up to 8 eV, the mean ε₂ of the transitions between bands has local peaks of 7.0 at 1.0 eV and 8.9 at 5.3 eV. For light polarised in the direction in which the crystal conducts best, the ε₂ of the transitions between bands is already over 1 at 0.3 eV, the lowest energy that is looked at, so no onset is given. It is over 1 at the plasmon, so no clear window, in which it would stay under 1, opens there.", "At 633 nm, depending on the polarisation, the reflectance runs from 20 to 25%, a contrast of 5 points.", "Between 0.5 and 5 eV, a small sphere of it in water absorbs with its most prominent peak at 1.40 eV, where its cross-section for each volume is 58 μm² per μm³ and ε is −3.5 + 2.0i for the polarisation that absorbs most. The sphere's plasmon needs ε₁ near −3.5 and a small ε₂.", "From 5.88 eV to 6.95 eV, ε₁ is negative for one polarisation and positive for another, and that is the widest of several such stretches. But to count as hyperbolic it has to be larger in size than ε₂ in both, and no such range is 0.05 eV wide. Within that stretch it comes nearest at 6.60 eV, where ε is −0.81 + 5.4i along b and 0.86 + 5.9i at 35° from c."]}, "run_times": {"this_property": ["r²SCAN single point with independent-particle optics (12 atoms, 288 k-points, 152 bands, k·p interpolation between the k-points): 46 s on 16 vCPUs (AMD EPYC)."]}}